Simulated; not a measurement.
{"material": "amorphous ZrO₂", "defect": "Yb in place of Zr", "method": "These results are calculated by density functional theory, in the hybrid HSE06 unless a key names another functional. The film is modelled by 6 periodic cells, with no surface, which were chosen from 12 for a low energy and a wide gap. First the learned potential PET-MAD-S 1.6 quenched them from the melt at about 70 K/ps, with springs to keep hot anions from pairing. r²SCAN then aged each by keeping whichever of over 100 local disturbances lowered it, and r²SCAN+rVV10 relaxed it to zero stress. Plain r²SCAN then relaxed its atoms once more. Each site is a random Zr atom of a cell. The film only relaxes about the defect, and isn't melted or annealed with it, so an impurity that was there during growth may be bonded otherwise. Our plane-wave PAW DFT code relaxed each charge at fixed volume and spin, first in r²SCAN (500 eV) from distorted starts and from the neighbouring charges' structures, and then in HSE06 (450 eV) from the best of those, at Γ. Spin–orbit coupling and zero-point motion are left out. Charged cells have Kumagai and Oba's correction, and vertical levels that of Gake et al., both in our own code, with the film's dielectric constants from perturbation theory in r²SCAN, at Γ in one to three of its cells.", "known_error": "In our tests, mostly on vacancies, H and main-group guests in oxides and nitrides, a site's thermodynamic level in HSE06 moved by 0.05 eV in VASP at the same structures (root mean square), by 0.2 in a cell four times as large, and by 0.2 with 60% more starts, which moved a mean of six sites by 0.1. Most hardly moved, and a few by 1 eV or more. Those starts moved HSE06's vertical levels by 0.4 eV, and formation energies in both HSE06 and r²SCAN by 0.2, apart from two sites in Si₃N₄. Where we compared them, HSE06's gaps of such cells lay from about 1.5 eV under measured ones (SiO₂ and AlN) to about 1 over (Nb₂O₅), so whether a level near an edge is in a real film's gap isn't settled.", "check_against_measurements": "In HSE06, eleven vertical levels in amorphous oxides were 0.9 eV from measured absorption, photoemission and detrapping energies (root mean square), which misses our bar of 0.6, though an absorption also has the attraction that these leave out. The error in a change was 1.2 eV, against 2.1 for predicting none. HSE06's thermodynamic levels in two silicate glasses failed against redox potentials in melts: under 80% of pairs were in order, and changes were worse than predicting none. A melt compensates each charge and these cells don't, and the errors follow the defect's charge, by about 1 eV for each unit.", "warnings": ["Where a relaxed state has an unpaired hole on the film's anions, its spin was only tried parallel to the 4f shell's."], "definitions": "A level is the Fermi level at which two relaxed charges are equal in energy, whatever barrier lies between them. A vertical level keeps the atoms of its first charge, and has no attraction between electron and hole. Each method's edges are its own highest filled and lowest empty levels of the same cell with nothing added. They can be tail states, and they and the film's own traps can lie on the miscoordinated atoms that a fast quench leaves. U is the level at which a charge gains an electron less that at which it loses one. It is given only at sites where every carrier is on or beside the defect, and the spin on the Yb changes in both steps with no bond between anions made or broken, so its mean needn't be the difference of the mean levels. A carrier counts as spread if under about half of it lies in a sphere of 15 atoms' volume. So small a cell can't hold a shallow, hydrogen-like state. A state with no unpaired electron is spin-restricted. Each method has its own state of each charge, which is the lowest that it found, except that one with a spread carrier has to be 0.7 eV lower to count, and one with a carrier trapped elsewhere 0.5 eV. Charges that weren't tried can be lower, as the film itself can trap further carriers. A bond is any contact within 0.45 Å of the covalent radii's sum that no third atom bridges at over 80°. Formation energies have the Fermi level at the method's own valence edge, and exchange atoms with fcc Yb and ω-Zr. They leave out what the glass itself gained, where undoing the defect shows a gain. If the Yb held all the change, its formal valence would be the charge plus 4. An atom's spin or share is that in its Voronoi cell.", "charges_tried": ["0", "−1", "−2"], "site": "4 of 6", "place_angstrom": [10.85, 6.29, 5.84], "bonds_of_the_Zr_that_was_there_in_r2scan": "O at 2.05, O at 2.09, O at 2.10, O at 2.19, O at 2.28, O at 2.35, O at 2.39 Å", "the_host_cells_atoms_by_number_of_bonds_in_r2scan": {"O": {"2": 1, "3": 39, "4": 31, "5": 1}, "Zr": {"5": 1, "6": 10, "7": 18, "8": 6, "9": 1}}, "structure_before_relaxing_made_from_the_r2scan_host": {"lattice_angstrom": [[11.041, -0.107, 0.122], [-0.105, 10.782, 0.028], [0.122, 0.026, 10.953]], "positions_angstrom": {"O1": [5.51, 8.08, 8.32], "O2": [8.86, 9.59, 6.84], "O3": [7.61, 2.28, 3.08], "O4": [1.16, 2.98, 8.62], "O5": [11.15, 0.5, 3.02], "O6": [10.38, 8.75, 3.16], "O7": [1.52, 3.02, 2.98], "O8": [6.47, 6.99, 5.69], "O9": [3.62, 4.67, 4.07], "O10": [1.68, 5.75, 6.64], "O11": [10.13, 2.62, 3.97], "O12": [0.01, 10.02, 5.31], "O13": [8.97, 2.96, 6.81], "O14": [3.44, 6.19, 1.74], "O15": [5.95, 10.81, 1.0], "O16": [10.96, 1.45, 0.61], "O17": [1.36, 7.7, 2.43], "O18": [6.65, 10.37, 7.87], "O19": [3.98, 9.47, 10.57], "O20": [6.3, 4.5, 7.44], "O21": [0.98, 7.93, 10.6], "O22": [0.72, 5.46, 1.34], "O23": [4.55, 5.43, 10.55], "O24": [4.47, 9.23, 6.11], "O25": [5.47, 8.26, 1.84], "O26": [9.02, 11.32, 9.09], "O27": [6.74, 1.75, 6.03], "O28": [7.2, 5.17, 1.77], "O29": [3.93, 6.95, 5.13], "O30": [5.68, 6.32, 3.46], "O31": [2.52, 0.99, 10.52], "O32": [7.64, -1.32, 10.39], "O33": [5.76, 2.84, 0.75], "O34": [9.82, 8.29, 8.94], "O35": [1.56, 7.88, 5.03], "O36": [2.75, 9.08, 8.3], "O37": [1.91, 10.08, 1.52], "O38": [4.08, 3.5, 6.29], "O39": [7.22, 4.72, 9.86], "O40": [0.88, 5.55, 4.19], "O41": [8.94, 8.22, 0.98], "O42": [7.56, 8.13, 3.37], "O43": [6.88, 9.59, 5.28], "O44": [6.84, 4.45, 4.73], "O45": [9.06, 0.79, 5.12], "O46": [0.67, 7.89, 7.31], "O47": [8.34, 10.53, 2.71], "O48": [5.5, -0.41, 3.36], "O49": [9.83, 6.15, 10.54], "O50": [5.21, 0.97, 9.47], "O51": [3.99, 3.34, 8.91], "O52": [4.86, 1.91, 4.15], "O53": [9.47, 3.35, 9.7], "O54": [9.57, 6.08, 2.7], "O55": [1.84, 5.56, 9.3], "O56": [7.26, 2.23, 8.6], "O57": [9.19, 7.46, 5.36], "O58": [6.47, 7.07, 10.67], "O59": [8.13, 1.59, 0.54], "O60": [2.18, 0.72, 4.27], "O61": [10.13, 5.5, 7.65], "O62": [3.83, 1.21, 1.72], "O63": [4.37, 0.84, 7.04], "O64": [9.39, 4.86, 4.84], "O65": [3.43, 8.74, 3.34], "O66": [2.5, 3.34, 0.59], "O67": [1.54, 2.87, 5.88], "O68": [10.7, 0.94, 7.19], "O69": [9.55, 3.51, 1.63], "O70": [7.68, 6.7, 8.24], "O71": [0.52, 10.59, 9.18], "O72": [4.08, 5.98, 7.49], "Zr73": [10.72, 9.62, 7.65], "Zr74": [2.8, 7.58, 6.77], "Zr75": [7.3, 9.25, 1.59], "Zr76": [3.0, 2.78, 4.47], "Zr77": [8.45, 4.33, 8.25], "Zr78": [0.15, 6.69, 9.0], "Zr79": [5.44, 2.51, 7.7], "Zr80": [7.26, 0.61, 10.04], "Zr81": [8.38, 7.53, 10.12], "Zr82": [1.66, 1.44, 1.62], "Zr83": [7.89, 3.7, 0.48], "Zr84": [10.78, 4.38, 3.03], "Zr85": [10.85, 1.71, 9.5], "Zr86": [5.32, 11.05, 5.41], "Zr87": [4.04, 9.83, 1.67], "Zr88": [5.87, 1.57, 2.38], "Zr89": [5.1, 5.24, 5.52], "Zr90": [5.41, 8.26, 4.19], "Zr91": [1.23, 9.45, 3.61], "Zr92": [1.96, 9.71, 10.28], "Zr93": [7.88, 6.15, 3.91], "Zr94": [2.4, 4.1, 7.58], "Zr95": [9.0, 9.47, 4.52], "Zr96": [2.4, 5.25, 0.23], "Zr97": [5.48, 6.19, 1.32], "Zr98": [2.59, 6.54, 3.58], "Zr99": [8.26, 3.01, 4.91], "Zr100": [0.26, 1.38, 5.06], "Zr101": [9.49, 1.45, 2.2], "Zr102": [7.15, 8.35, 7.05], "Zr103": [4.1, 2.28, 10.67], "Zr104": [10.69, 7.28, 1.55], "Zr105": [8.44, 0.9, 7.16], "Zr106": [4.62, 9.93, 8.41], "Zr107": [5.67, 6.0, 8.92], "Yb108": [10.85, 6.29, 5.84]}}, "gap_in_hse06_ev": 4.98, "gap_in_r2scan_ev": 3.82, "levels": [{"charges": "0/−1", "above_valence_edge_in_hse06_ev": 0.58, "below_conduction_edge_in_hse06_ev": 4.4, "above_valence_edge_in_r2scan_ev": -0.05, "notes_on_hse06": ["Here the spin changes on the atoms beside the Yb, and hardly on the Yb itself."]}, {"charges": "−1/−2", "above_valence_edge_in_hse06_ev": 4.41, "below_conduction_edge_in_hse06_ev": 0.56, "above_valence_edge_in_r2scan_ev": 2.96}], "vertical_levels": [{"from_charge": "0", "to_charge": "−1", "above_valence_edge_in_hse06_ev": 2.04, "below_conduction_edge_in_hse06_ev": 2.94}, {"from_charge": "−1", "to_charge": "−2", "above_valence_edge_in_hse06_ev": 5.26, "below_conduction_edge_in_hse06_ev": -0.28, "notes_on_hse06": ["Here it lies within the conduction band."]}, {"from_charge": "−2", "to_charge": "−1", "above_valence_edge_in_hse06_ev": 3.45, "below_conduction_edge_in_hse06_ev": 1.53}], "states_in_hse06": [{"charge": "0", "unpaired_electrons": 2, "carriers": "on or beside the defect", "lowest_of_the_charges_tried_at_fermi_levels": "below 0.58 eV", "formation_energy_in_r2scan_ev": 2.96, "bonds_of_the_added_Yb": "O at 2.17, O at 2.21, O at 2.22, O at 2.29, O at 2.35, O at 2.44, O at 2.53 Å", "atoms_with_most_spin": [{"atom": "Yb108", "spin": 0.98}, {"atom": "O10", "spin": 0.81, "from_the_added_atom_angstrom": 2.3, "bonds": "Zr at 2.15, Yb at 2.29, Zr at 2.42 Å"}], "other_minima": [{"uncorrected_energy_over_this_in_hse06_ev": -0.41, "unpaired_electrons": 2, "carriers": "some trapped elsewhere in the film"}, {"uncorrected_energy_over_this_in_hse06_ev": 0.23, "unpaired_electrons": 2}], "unpaired_electrons_tried_in_either_method": [2], "starts": {"HSE06": 4, "r²SCAN": 8}, "largest_force_ev_per_angstrom": 0.028, "relaxed_positions_of_atoms_that_moved_over_0.15_angstrom": {"O46": [0.8, 7.89, 7.38], "O57": [8.92, 7.53, 5.41], "Zr74": [2.91, 7.74, 6.69], "Zr94": [2.4, 3.95, 7.63]}}, {"charge": "−1", "unpaired_electrons": 1, "carriers": "on or beside the defect", "lowest_of_the_charges_tried_at_fermi_levels": "above 0.58 eV and below 4.41 eV", "formation_energy_in_r2scan_ev": 2.91, "correction_included_in_hse06_ev": 0.02, "bonds_of_the_added_Yb": "O at 2.16, O at 2.24, O at 2.26, O at 2.27, O at 2.38, O at 2.44, O at 2.45 Å", "atoms_with_most_spin": [{"atom": "Yb108", "spin": 0.99}], "unpaired_electrons_tried_in_either_method": [1], "starts": {"HSE06": 1, "r²SCAN": 10}, "largest_force_ev_per_angstrom": 0.028, "relaxed_positions_of_atoms_that_moved_over_0.15_angstrom": {"O57": [8.94, 7.51, 5.42]}}, {"charge": "−2", "unpaired_electrons": 0, "carriers": "on or beside the defect", "lowest_of_the_charges_tried_at_fermi_levels": "above 4.41 eV", "formation_energy_in_r2scan_ev": 5.87, "correction_included_in_hse06_ev": 0.24, "bonds_of_the_added_Yb": "O at 2.26, O at 2.34, O at 2.36, O at 2.36, O at 2.47, O at 2.53, O at 2.56 Å", "unpaired_electrons_tried_in_either_method": [0], "starts": {"HSE06": 1, "r²SCAN": 9}, "largest_force_ev_per_angstrom": 0.052, "relaxed_positions_of_atoms_that_moved_over_0.15_angstrom": {"O34": [9.73, 8.3, 8.81], "O35": [1.68, 7.98, 5.04], "O40": [0.98, 5.47, 4.11], "O46": [0.79, 8.03, 7.45], "O49": [9.89, 6.29, 10.6], "O57": [8.81, 7.56, 5.42], "O61": [10.11, 5.44, 7.9], "O64": [9.25, 4.82, 4.68], "Zr102": [7.32, 8.27, 6.97]}}]}